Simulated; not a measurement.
{"formula": "NiTiSnS3", "space_group": "P2_1/m", "property": "Bader charges", "method": {"name": "r²SCAN, with Bader's analysis of the density", "program": "our DFT code", "known_error": "In our tests on over 100 crystals, our DFT code's and VASP's mean charges of an element differed by 0.01 e in the median, and by about 0.3 e at most, in perchlorates, where our DFT code's match a calculation with all the electrons."}, "notes": ["Sites are numbered by element in the order of the structure's list, and are given only where an element's atoms differ by 0.05 e or more.", "A Bader charge is not an oxidation state: in a salt it's usually smaller, and in an alloy it also counts how the atoms share the space.", "Our own script averages the atoms' charges, and gives any maximum of the density on a bond between two like atoms of a non-metal or metalloid to those atoms.", "The values leave out spin–orbit coupling."], "caution": "The crystal's structure or ground state is in some doubt; see the notes after the results.", "structure": {"cell": {"a": 7.473, "b": 3.529, "c": 9.169, "beta": 109.51}, "sites": [["Ni", "2e", 0.0557, 0.25, 0.1178], ["Ti", "2e", 0.6799, 0.25, 0.6569], ["Sn", "2e", 0.1988, 0.25, 0.8214], ["S", "2e", 0.0987, 0.25, 0.3667], ["S", "2e", 0.554, 0.25, 0.366], ["S", "2e", 0.7579, 0.25, 0.9308]], "relaxed_in": "r²SCAN", "starting_structure": "a calculated one from the Alexandria database"}, "values": {"mean_charges_e": {"Ni": 0.22, "Ti": 1.8, "Sn": 0.97, "S": -1.0}, "charges_of_unlike_sites_e": {"S1": -0.97, "S2": -1.04, "S3": -0.98}, "mean_basin_volumes_Å3": {"Ni": 11.1, "Ti": 9.0, "Sn": 23.6, "S": 23.4}}, "ground_state": {"method": "r²SCAN", "program": "our DFT code", "energy_above_hull_meV_per_atom": 96, "magnetic_order": "none"}, "notes_on_the_results": {"notes": ["The remaining notes are on the crystal's structure and ground state.", "In r²SCAN, a gap as narrow as this crystal's is often half the real one, or less."]}, "run_times": {"this_property": ["Our DFT code, r²SCAN single point with Bader charges (12 atoms, 180 k-points): 25 s on 4 vCPUs (AMD EPYC)."]}}